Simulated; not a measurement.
{"formula": "LiTiVSe4", "space_group": "Cm", "property": "Bader charges", "method": {"name": "r²SCAN, with Bader's analysis of the density", "program": "our DFT code", "known_error": "In our tests on over 100 crystals, our DFT code's and VASP's mean charges of an element differed by 0.01 e in the median, and by about 0.3 e at most, in perchlorates, where our DFT code's match a calculation with all the electrons."}, "notes": ["Sites are numbered by element in the order of the structure's list, and are given only where an element's atoms differ by 0.05 e or more.", "A Bader charge is not an oxidation state: in a salt it's usually smaller, and in an alloy it also counts how the atoms share the space.", "Our own script averages the atoms' charges, and gives any maximum of the density on a bond between two like atoms of a non-metal or metalloid to those atoms.", "Electrons between the atoms, as in an electride, count as an atom's unless the density has a maximum there.", "The remaining notes are on the crystal's structure and ground state.", "r²SCAN can give a metal moments that are too large, or that the real one lacks, and can choose the wrong order."], "caution": "The crystal's structure or ground state is in some doubt; see the notes after the results.", "values": {"mean_charges_e": {"Li": 0.9, "Ti": 1.73, "V": 1.4, "Se": -1.01}, "charges_of_unlike_sites_e": {"Se1": -0.96, "Se2": -1.06, "Se3": -1.06, "Se4": -0.96}, "mean_basin_volumes_Å3": {"Li": 3.8, "Ti": 9.6, "V": 10.5, "Se": 30.6}}, "structure": {"cell": {"a": 13.181, "b": 3.586, "c": 6.237, "beta": 82.46}, "sites": [["Li", "2a", 0, 0, 0], ["Ti", "2a", 0.2483, 0, 0.2746], ["V", "2a", 0.7515, 0, 0.7497], ["Se", "2a", 0.1332, 0, 0.6272], ["Se", "2a", 0.3622, 0, -0.1041], ["Se", "2a", 0.6362, 0, 0.1228], ["Se", "2a", 0.8671, 0, 0.3886]], "relaxed_in": "r²SCAN", "starting_structure": "a calculated one, made by putting other elements into a structure from the Materials Project or the Crystallography Open Database and relaxing it with the learned potential PET-OMat"}, "ground_state": {"method": "r²SCAN", "program": "our DFT code", "energy_above_hull_meV_per_atom": 8, "magnetic_order": "ferromagnetic", "kind_of_order_is_decided_in_this_method": false}, "notes_on_the_results": {"notes": ["The remaining notes are on the crystal's structure and ground state.", "The crystal's relaxation moved far from the starting structure.", "Started from a learned potential's guess instead, DFT relaxes the crystal into another form, with space group Cm and 20.57 Å³ per atom, which is 15 meV per atom lower, and which the energy above the hull doesn't count.", "The magnetic order is undecided, since the lowest states are too close to rank with confidence.", "The ground state's bands, in r²SCAN, touch or overlap only slightly, and that functional can close a real gap."]}, "run_times": {"this_property": ["Our DFT code, r²SCAN single point with Bader charges (7 atoms, 640 k-points, spin-polarised): 2.2 min on 16 vCPUs (Intel Xeon)."]}}